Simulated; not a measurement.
{"formula": "Cu2Zn6Al", "space_group": "C2/m", "property": "plasma frequency and Fermi velocity", "method": {"name": "r²SCAN", "program": "The DFT code and BoltzTraP2 26.3.1", "known_error": "In our tests on 28 metals, its plasma frequencies missed the measured ones by 13% in the median and were mostly too high, most of all in the magnets Fe and FeSn, at 1.7 and 2.6 times the measured."}, "notes": ["BoltzTraP2 interpolated the bands from 3596 irreducible k-points. The sums over the Fermi surface are at 300 K, without spin–orbit coupling. The plasma frequency is Drude's, unscreened. All electrons are taken to have one mean free path λ, which isn't calculated. Correlations that make electrons heavier are left out."], "values": {"plasma_frequency_eV": 8.11, "rms_fermi_velocity_1e5_m_per_s": 11.1, "resistivity_times_mean_free_path_1e-16_ohm_m2": 8.94, "lowest_plasma_frequency_eV": 7.5, "highest_plasma_frequency_eV": 9.07, "resistivity_times_mean_free_path_along_best_axis_1e-16_ohm_m2": 7.37, "resistivity_times_mean_free_path_along_worst_axis_1e-16_ohm_m2": 10.6}, "structure": {"cell": {"a": 11.685, "b": 2.682, "c": 8.106, "beta": 106.32}, "sites": [["Cu", "4i", 0.3373, 0, 0.7843], ["Zn", "4i", 0.0063, 0, 0.3356], ["Zn", "4i", 0.3274, 0, 0.4393], ["Zn", "4i", 0.3287, 0, 0.1166], ["Al", "2a", 0, 0, 0]], "relaxed_in": "r²SCAN", "starting_structure": "a calculated one from the Alexandria database"}, "ground_state": {"method": "r²SCAN", "program": "dft", "energy_above_hull_meV_per_atom": 72, "magnetic_order": "none"}, "notes_on_the_results": {"notes": ["The plasma frequency is 9.07 eV at 7° from [10−1], 7.68 along b and 7.50 at 22° from the normal to the ab plane, with a root mean square of 8.11. On their own k-mesh, these sums have 0.28 states per eV and atom at the Fermi level.", "The resistivity times λ is 7.37 × 10⁻¹⁶ Ω m² at 6° from [10−1], 9.46 along b and 10.6 at 23° from the normal to the ab plane, with a harmonic mean of 8.94."]}, "run_times": {"this_property": ["r²SCAN single point with band energies, 8 runs (9 atoms, 400 k-points): from 11 s (bands at 320 k-points) to 65 s (bands at 1,798 k-points) on 16 vCPUs, summing to 4.1 min.", "BoltzTraP2, band interpolation and Boltzmann transport, 3 runs (9 atoms, 5 bands): from 16 s (514 irreducible k-points) to 20 s (1,366 irreducible k-points) on 4 vCPUs (AMD EPYC), summing to 55 s.", "BoltzTraP2, band interpolation and Boltzmann transport (9 atoms, 5 bands, 3,596 irreducible k-points): 53 s on 32 vCPUs (Intel Xeon).", "Together these used 98 vCPU-minutes."]}}